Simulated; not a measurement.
{"formula": "W6Fe6C", "space_group": "Fd-3m", "property": "magnetic moments under pressure", "method": {"name": "r²SCAN, from cells of slightly less and more volume with the shape and atoms relaxed, at 0 K", "program": "dft", "known_error": "In our tests of r²SCAN on three strongly magnetic metals, the net moment's fall with pressure was within 12% of the measured one in two of them, but three times too small in YFe₂, and in 29 crystals whose d ln m/d ln V was 1 or more, another meta-GGA found no magnetic order in half, and typically differed by a factor of two in the rest."}, "notes": ["The values leave out spin–orbit coupling.", "The remaining notes are on the crystal's structure and ground state.", "r²SCAN puts the magnetic metals Cr, Fe and Co too low in energy beside many of their compounds, so one that has been made can seem unstable, most of all where that element is among its competing phases.", "r²SCAN can give a metal moments that are too large, or that the real one lacks, and can choose the wrong order."], "structure": {"origin_choice": 2, "cell": {"a": 11.018}, "sites": [["W", "48f", 0.4301, 0.125, 0.125], ["Fe", "16c", 0, 0, 0], ["Fe", "32e", 0.2065, 0.2065, 0.2065], ["C", "8b", 0.375, 0.375, 0.375]], "relaxed_in": "r²SCAN", "starting_structure": "a measured one from the Crystallography Open Database"}, "values": {"log_moment_slope_with_log_volume": 1.28, "hydrostatic_bulk_modulus_GPa": 263}, "ground_state": {"method": "r²SCAN", "program": "dft", "energy_above_hull_meV_per_atom": 76, "magnetic_order": "ferromagnetic"}, "notes_on_the_results": {"notes": ["With 2% less and more volume (steps of 0.02 in ln V), and the shape and atoms relaxed, in the same magnetic order, the pressure changes by +5.50 and −5.01 GPa, which is a bulk modulus of 263 GPa.", "The integral of the spin density's size, which is 1.31 μB per atom, changes by −2.57% when squeezed and by +2.55% when stretched, so d ln m/d ln V is 1.28. The net moment changes by −0.299 and +0.296 μB per formula unit."]}, "run_times": {"this_property": ["r²SCAN relaxation in a fixed cell, 3 runs (26 atoms, 7×7×7 k-mesh, spin-polarised): from 38 s (3 steps) to 68 s (4 steps) on 16 vCPUs (AMD EPYC), summing to 2.5 min."]}}